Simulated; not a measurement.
{"formula": "NaAtO2F2", "space_group": "Cmcm", "property": "refractive index and optical absorption", "method": {"name": "r²SCAN with spin–orbit coupling, by independent particles, with the shift that would give HSE06's gap without the coupling, and without excitons, local fields or phonons", "program": "dft", "known_error": "In our tests it missed 15 measured gaps of compounds of Tl, Pb or Bi by 0.4 eV on average, mostly too low, and eight refractive indices were 4% too high."}, "notes": ["Each transition is smeared by 0.1 eV, which limits how well an onset is placed.", "The remaining notes are on the crystal's structure and ground state.", "Nearly all the compounds of At from which the hull is built are copies of like elements' compounds, so a missing competing phase is likelier than usual.", "Spin–orbit coupling, left out unless a result names it, is strong in At. In our r²SCAN tests it raised four astatides' formation energies by 0.2 eV per At atom, lowered KAtF₄'s by as much, and narrowed the astatides' gaps by up to 0.9 eV.", "The gap in r²SCAN is typically 20 to 30% too narrow, by our tests.", "With spin–orbit coupling a gap in r²SCAN is usually too narrow, so it needn't be nearer the real one than the gap without."], "structure": {"cell": {"a": 7.19, "b": 7.287, "c": 7.139}, "sites": [["Na", "4a", 0, 0, 0], ["At", "4c", 0, 0.4871, 0.25], ["O", "8f", 0, 0.3141, 0.0477], ["F", "8g", 0.2057, 0.979, 0.25]], "relaxed_in": "r²SCAN", "starting_structure": "a guess, made by putting other elements into another crystal's structure, with its cell estimated from like compounds, by learned potentials and a fit to DFT's volumes"}, "values": {"refractive_index_at_long_wavelengths": 1.81, "electronic_permittivity": 3.26, "refractive_index_at_589_nm": 1.85, "refractive_index_at_589_nm_by_polarisation": {"along a": 1.74, "along b": 1.74, "along c": 2.06}, "birefringence_at_long_wavelengths": 0.284, "birefringence_at_589_nm": 0.324, "abbe_number": 25, "onset_of_direct_absorption_at_1_per_μm_eV": 4.98, "onset_above_band_gap_eV": 0.4, "onset_of_direct_absorption_at_10_per_μm_eV": 4.98, "direct_absorption_at_589_nm_per_μm": 0, "efficiency_of_an_ideal_solar_cell_0.5_μm_thick_by_direct_absorption_percent": 0.0}, "ground_state": {"method": "r²SCAN", "program": "dft", "energy_above_hull_meV_per_atom": 0, "magnetic_order": "none"}, "notes_on_the_results": {"notes": ["Every transition is moved up by 1.11 eV, which without the coupling would make the least direct gap 5.51 eV, as in HSE06. The coupling narrows r²SCAN's least direct gap by 0.53 eV, to 3.87 eV, which the shift makes 4.98 eV. It narrows r²SCAN's band gap by 0.54 eV, and the same change turns the 5.13 eV in HSE06 into 4.59 eV.", "Up to 12 eV, the mean ε₂, smoothed by 0.1 eV, has 6 peaks, of which the lowest in energy and the most prominent are 3.9 at 5.2 eV, 4.3 at 5.7 eV, 6.7 at 7.8 eV and 1.9 at 11.1 eV.", "Without the coupling, by the same functional and shift, absorption would reach 1 per μm at 5.67 eV, which is 0.54 eV above its band gap of 5.13 eV; the index at 589 nm would be 1.82; the Abbe number would be 30.5; a film's efficiency would be 0.0%."]}, "run_times": {"this_property": ["r²SCAN single point (12 atoms, 72 k-points): 7 s on 4 vCPUs (Intel Xeon).", "HSE06 single point with band energies (12 atoms, 32 k-points, bands at 1 k-point): 13 s on 16 vCPUs (Intel Xeon).", "r²SCAN+SOC single point with band energies (12 atoms, 72 k-points, with a search for the band edges over many further k-points): 2.3 min on 16 vCPUs (Intel Xeon).", "r²SCAN+SOC single point with independent-particle optics (12 atoms, 64 k-points, 4,096-point k-mesh for the optics, 80 empty bands): 19 min on 32 vCPUs (Intel Xeon).", "r²SCAN single point with independent-particle optics (12 atoms, 64 k-points, 4,096-point k-mesh for the optics, 40 empty bands): 2.8 min on 16 vCPUs (Intel Xeon).", "r²SCAN single point with independent-particle optics (12 atoms, 96 k-points, 40 empty bands, k·p interpolation between the k-points): 3.7 min on 4 vCPUs (Intel Xeon).", "Together these used 12 vCPU-hours."]}}